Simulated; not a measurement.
{"formula": "MgGa4O7", "space_group": "C2/c", "property": "point defect", "of": {"defect": "interstitial H"}, "method": {"name": "DD-RSH-CAM supercell at one k-point, with the atoms held where r²SCAN left them after a search in PBEsol, and corrected for its size", "program": "VASP 6.6.1, with our DFT code for the band gap and the permittivities, and pydefect 0.10.1 for the correction", "known_error": "Hydrogen's levels were 0.13 eV from measured ones on average in eight semiconductors, though in wide gaps it came out deep where a shallow state is also seen."}, "notes": ["Charges from +1 to −1 were calculated, in a supercell of 96 atoms whose images lie 10.4 Å apart. There, at one mean-value k-point, away from Γ, VASP relaxed eleven defect structures with PBEsol, and then, with r²SCAN, the best at each charge that the defect held. A relaxation stops, often at its first step in the second functional, once it is predicted to gain under 4 meV more in the first or 8 meV in the second, and that gain is counted. One that runs out of steps may have up to 50 meV left. The size correction (after Kumagai and Oba) uses a static permittivity of 6 to 26 by axis.", "Only its likeliest places were calculated, so a lower one may have been missed. Only the nearest neighbours are listed, so longer bonds may be left out.", "In our tests on nine oxides of Zn, Cd or main-group metals, DD-RSH-CAM's gap was always wider than the measured one, by 0.7 eV on average. So this gap may be too wide, and levels may lie nearer one edge or both than is given.", "The remaining notes are on the crystal's structure and ground state.", "The gap in r²SCAN is typically 20 to 30% too narrow, by our tests."], "values": {"host_band_gap_eV": 6.49, "stable_charges": [1, -1], "transition_levels": [{"charges": "+1/-1", "above_valence_band_eV": 5.95, "below_conduction_band_eV": 0.54}]}, "structure": {"cell": {"a": 12.581, "b": 8.856, "c": 5.471, "beta": 104.97}, "sites": [["Mg", "4e", 0, 0.2194, 0.25], ["Ga", "8f", 0.1212, 0.4359, 0.7133], ["Ga", "8f", 0.1465, 0.0836, 0.8319], ["O", "4e", 0, 0.4541, 0.25], ["O", "8f", 0.1014, 0.2414, 0.6141], ["O", "8f", 0.1053, 0.0849, 0.1302], ["O", "8f", 0.1994, 0.4364, 0.0553]], "relaxed_in": "r²SCAN", "starting_structure": "a guess, made by putting other elements into another crystal's structure, and relaxing or resizing it with learned potentials"}, "ground_state": {"method": "r²SCAN", "program": "our DFT code", "energy_above_hull_meV_per_atom": 41, "magnetic_order": "none"}, "notes_on_the_results": {"notes": ["VASP then ran DD-RSH-CAM on three of the defect's structures and on the perfect cell, with the atoms held. Those are the states that were stable in r²SCAN or might become so, and the hybrid hasn't tested any other charge. The valence-band top is the perfect cell's highest level, moved by r²SCAN's step from its k-point to the true top, and the gap of 6.5 eV is DD-RSH-CAM's by our DFT code. DD-RSH-CAM's share of exact exchange falls from 100% at short range to 31% at long range, which is the inverse of the crystal's electronic permittivity, and is half way between at 0.3 Å.", "As the Fermi level rises through the gap, the defect's charge goes from +1 to −1. (+1/−1) lies 5.95 eV above the valence-band top and 0.54 eV below the conduction-band bottom. It takes more than one electron at once (negative U), and there the charge 0 lies 0.51 eV higher by a hydrogen-like estimate.", "Counting from the valence-band top, the study from r²SCAN's energies, in HSE06's gap of 4.5 eV, has (+1/−1) at 4.17 eV. That puts (+1/−1) 0.34 eV below HSE06's conduction-band bottom.", "At a charge of +1, it has 1 O at 0.98 Å. At a charge of −1, it has 1 Ga at 1.58 Å."]}, "run_times": {"this_property": ["Our DFT code, r²SCAN DFPT permittivity and Born charges with their ground state (24 atoms, 36 k-points, further k-points of its own for the field's response): 33 s on 16 vCPUs (AMD EPYC).", "Our DFT code, RPA@r²SCAN dielectric matrix at one q-point with its ground state (24 atoms, 2 k-points, 1,228 empty bands, 150 eV screening cutoff): 51 s on 16 vCPUs (Intel Xeon).", "Our DFT code, DD-RSH-CAM single point (24 atoms, 30 k-points): 2.0 min on 16 vCPUs (Intel Xeon).", "Our DFT code, DD-RSH-CAM's screened stand-in single point with band energies (24 atoms, 30 k-points, bands at 2 k-points): 2.7 min on 16 vCPUs (Intel Xeon).", "Our DFT code, r²SCAN single point (24 atoms, 36 k-points): 10 s on 4 vCPUs (Intel Xeon).", "Our DFT code, HSE06 single point with band energies (24 atoms, 30 k-points, bands at 2 k-points): 93 s on 16 vCPUs (Intel Xeon).", "Our DFT code, r²SCAN single point with band energies (24 atoms, 64 k-points, bands at 4 k-points): 21 s on 4 vCPUs (Intel Xeon).", "Our DFT code, r²SCAN DFPT Γ-point phonons, permittivity and Born charges with their ground state (24 atoms, 36 k-points, further k-points of its own for the field's response): 65 s on 16 vCPUs (AMD EPYC).", "pydefect, finite-size charge corrections, 14 runs: 2 to 4 s each on 4 vCPUs (AMD EPYC), summing to 39 s.", "Its runs, timed or not, include those on the perfect crystal, and the semilocal search for the defect's structures."]}}